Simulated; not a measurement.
{"formula": "SnSe2", "space_group": "P-3m1", "property": "relaxed structure and ground state", "method": {"name": "PBEsol", "program": "dft", "in_general": "The crystal is relaxed with density functional theory in a plane-wave PAW code, using PBEsol, a GGA functional, with spin. DFT starts from a learned potential's guess (PET-MAD or PET-OMat) where that lies near the starting structure, and from the starting structure too where the guess goes far. A few collinear magnetic orders are tried wherever a moment survives, and the relaxation keeps the starting symmetry unless such an order lowers it. All this is at 0 K, for perfectly ordered crystals, without zero-point energy, spin–orbit coupling, a Hubbard U or long-range dispersion forces."}, "values": {"volume_Å3_per_atom": 25.91, "density_g_per_cm3": 5.91, "formation_energy_eV_per_atom": -0.343, "band_gap_eV": 0.47, "least_direct_gap_eV": 1.0, "magnetic_order": "none"}, "structure": {"cell": {"a": 3.817, "c": 6.159}, "sites": [["Sn", "1a", 0, 0, 0], ["Se", "2d", "1/3", "2/3", 0.2576]], "relaxed_in": "PBEsol", "starting_structure": "a measured one from the Crystallography Open Database", "before_relaxation": {"space_group": "P-3m1", "cell": {"a": 3.811, "c": 6.136}, "sites": [["Sn", "1a", 0, 0, 0], ["Se", "2d", "1/3", "2/3", 0.249]]}}, "measured": ["Measured at an unlisted temperature: a = 3.811 Å and c = 6.136 Å (Liu and Chang, Journal of Alloys and Compounds, 1992; COD 1548807). The relaxed volume is 0.7% larger. In the measured cell, the relaxed fractional coordinates put every atom within 0.06 Å of its measured place."], "notes_on_the_results": {"notes": ["Relaxed SnSe₂: space group P-3m1, 3 atoms in the primitive cell, 25.91 Å³ per atom, 5.91 g/cm³", "Neighbours: Sn has 6 Se at 2.72 Å [SnSe₆ octahedron]. Se has 3 Sn at 2.72 Å. The shortest Sn–Sn distance is 3.82 Å.", "The strongest bonds, judged by their lengths, form layers, and the shortest contact between those is Se–Se at 3.71 Å.", "Formation energy: −0.343 eV per atom, from white Sn (space group I4_1/amd; PBEsol puts this form 26 meV per atom lower than grey Sn) and trigonal Se (space group P3_121).", "Magnetism: no moments survive from a start with parallel spins.", "Band gap (PBEsol): 0.47 eV, indirect, from a point near k = (0.08, 0.08, 0) to a point near k = (0, 0.45, 0.35). The least direct gap is 1.00 eV, at Γ. Here k is in the reciprocal axes of the conventional cell."]}, "run_times": {"this_calculation": ["PBEsol single point (3 atoms, 144 k-points, spin-polarised): 3 s on 4 vCPUs (AMD EPYC).", "PBEsol relaxation, 2 runs (3 atoms): 4 s (576 k-points, 2 steps) and 6 s (288 k-points, 8 steps) on 4 vCPUs (AMD EPYC).", "PBEsol single point with band energies, 3 runs (3 atoms, 320 k-points): from 3 s (bands at 36 k-points) to 6 s (bands at 192 k-points) on 4 vCPUs (AMD EPYC), summing to 13 s.", "Together these used 1.7 vCPU-minutes."]}}